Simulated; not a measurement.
{"formula": "Ti2NiAs", "space_group": "P2_1/m", "property": "electric field gradients and quadrupole couplings", "method": {"name": "r²SCAN", "program": "our DFT code", "known_error": "In our tests on 74 crystals, 83 quadrupole couplings of various elements lay typically 10% from the measured ones, and within 25% four times in five, though small ones can be far off."}, "notes": ["The gradients are for atoms at rest. Vzz is the tensor's principal value of largest size. A coupling is the size of eQVzz/h, for the isotope's tabulated quadrupole moment Q (Stone, IAEA, INDC(NDS)-0833, 2021). A site's number counts its element's sites in the structure's order.", "The gradient at Ni is less sure than the known error says. In our repeats of gradients over 0.3 × 10²¹ V/m² that passed our other checks, our DFT code's and VASP's sizes differed by over a quarter at 17 of 48 sites of Ni and 12 of 44 of Ir, against 4% of all others."], "caution": "Some of these results are doubtful; see the notes after them.", "structure": {"cell": {"a": 4.995, "b": 3.566, "c": 7.084, "beta": 109.82}, "sites": [["Ti", "2e", 0.203, 0.25, 0.4219], ["Ti", "2e", 0.7316, 0.25, 0.9323], ["Ni", "2e", 0.1332, 0.25, 0.8028], ["As", "2e", 0.6297, 0.25, 0.2928]], "relaxed_in": "r²SCAN", "starting_structure": "a calculated one from the Alexandria database"}, "values": {"sites": {"Ti1": {"Vzz_1e21_V_per_m2": 0.7, "asymmetry": 0.46, "isotope": "49Ti", "quadrupole_coupling_size_MHz": 4.17, "highest_NQR_line_MHz": 0.874}, "Ti2": {"Vzz_1e21_V_per_m2": -1.55, "asymmetry": 0.12, "isotope": "49Ti", "quadrupole_coupling_size_MHz": 9.24, "highest_NQR_line_MHz": 1.98}, "Ni": {"Vzz_1e21_V_per_m2": -3.69, "asymmetry": 0.04, "isotope": "61Ni", "quadrupole_coupling_size_MHz": 14.5, "highest_NQR_line_MHz": 7.24}, "As": {"Vzz_1e21_V_per_m2": 1.39, "asymmetry": 0.32, "Vzz_axis": "at 53° to its shortest bond (to Ni)", "isotope": "75As", "quadrupole_coupling_size_MHz": 10.4, "highest_NQR_line_MHz": 5.3}}}, "ground_state": {"method": "r²SCAN", "program": "our DFT code", "energy_above_hull_meV_per_atom": 71, "magnetic_order": "none"}, "notes_on_the_results": {"notes": ["By Löwdin's projections, As's p orbital along the axis of Vzz holds 1.35 electrons, and the two across it 1.36 each on average. These counts move charge from anions to cations, so they compare only between sites with like neighbours, and to about 0.03 electron. In our tests an imbalance of under 0.2 electron followed the gradient poorly.", "At Ti1, Ti2 and Ni, a coarser mesh of k-points may change the gradient by up to a quarter, or by 0.04 × 10²¹ V/m² where it is small."]}, "run_times": {"this_property": ["Our DFT code, r²SCAN single point with electric field gradients, 2 runs (8 atoms): 26 s (1,584 k-points) and 45 s (3,240 k-points) on 16 vCPUs (AMD EPYC).", "Our DFT code, r²SCAN single point (8 atoms, 756 k-points): 18 s on 16 vCPUs (AMD EPYC).", "Together these used 24 vCPU-minutes."]}}